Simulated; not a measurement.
{"formula": "Hf2TaFe", "space_group": "P4/mmm", "property": "magnetic ground state among collinear orders", "method": {"name": "r²SCAN", "program": "dft", "known_error": "On metals of V to Ni other than oxides and halides in our tests, it told rightly whether a magnet has a net moment or is an antiferromagnet in 82 of 96, made strong magnets' net moments 14% too large on average, and gave moments to 13 of 22 that have no magnetic order. Its competing phases and elements may have used any of our builds. Put on one zero, their energies agreed within 0.13 meV per atom in nine of ten, but about one magnetic run in fifty ended in another state."}, "notes": ["The moments are spins alone, and a site's is that within a sphere whose radius is about 0.4 of its atom's shortest bond.", "The values with spin–orbit coupling rest on a further run, with no atom moved and the spins started along c. All the others leave it out.", "The polarisation is averaged over about 0.1 eV.", "Moments that are too large can reverse the polarisation's sign, as they do in iron.", "r²SCAN puts the magnetic metals Cr, Fe and Co too low in energy beside many of their compounds, so one that has been made can seem unstable, most of all where that element is among its competing phases.", "In our tests r²SCAN made most magnetic metals' net moments too large, a few by over half. A weak moment can be several times too large, and even a large one may not be real."], "caution": "Some of these results are doubtful; see the notes after them.", "values": {"magnetic_order": "ferromagnetic", "kind_of_order_is_decided_in_this_method": true, "net_moment_μB_per_formula_unit": 0.51, "magnetisation_T": 0.083, "site_moments_μB": {"Hf": -0.15, "Ta": -0.05, "Fe": 1.25}, "spin_polarisation_at_fermi_level_percent": 5, "with_spin_orbit": {"sizes_of_spin_moments_μB": {"Hf": 0.15, "Fe": 1.26}, "net_spin_moment_μB_per_formula_unit": 0.53}, "without_it_on_the_same_k_points": {"sizes_of_spin_moments_μB": {"Hf": 0.15, "Fe": 1.26}, "net_spin_moment_μB_per_formula_unit": 0.52}, "list_of_orders": [{"order": "parallel spins", "energy_meV_per_magnetic_atom": 0}, {"order": "spins opposed in none of the Fe–Fe pairs at 3.16 Å, none at 4.47 Å and half at 7.13 Å", "energy_meV_per_magnetic_atom": 10.0}, {"order": "spins opposed in none of the Fe–Fe pairs at 3.16 Å, none at 4.47 Å and all at 7.13 Å", "energy_meV_per_magnetic_atom": 19.4}, {"order": "spins opposed in half of the Fe–Fe pairs at 3.16 Å, all at 4.47 Å and none at 7.13 Å", "energy_meV_per_magnetic_atom": 25}, {"order": "spins opposed in all of the Fe–Fe pairs at 3.16 Å, none at 4.47 Å and none at 7.13 Å (0.6 μB on Fe)", "energy_meV_per_magnetic_atom": 61}]}, "structure": {"cell": {"a": 3.159, "c": 7.148}, "sites": [["Hf", "2g", 0, 0, 0.2835], ["Ta", "1c", 0.5, 0.5, 0], ["Fe", "1d", 0.5, 0.5, 0.5]], "relaxed_in": "r²SCAN", "starting_structure": "a calculated one from the Alexandria database"}, "ground_state": {"method": "r²SCAN", "program": "dft", "energy_above_hull_meV_per_atom": 119}, "notes_on_the_results": {"notes": ["By their coarse meshes of k-points, the list's energies can be several meV off.", "This is the lowest state found from 13 collinear starts. The list's distances and energies, per Fe, are from rougher runs with fewer k-points, on the structure relaxed from parallel spins. With the two compared states relaxed and with the full k-points, the best other state of short period (spins opposed in none of the pairs at 3.16 Å, none at 4.47 Å and all at 7.13 Å) lies 15.6 meV per Fe higher. An order that turns over less often, as with two layers up and two down, or unevenly, as with one spin in four, lies closer to parallel spins, at +7.6 meV per Fe with the full k-points, but isn't counted as the best other state. The list leaves out further states, from +35 up."]}}